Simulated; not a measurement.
{"film": "amorphous InGaZnO₄ (cooled at 270 K/ps)", "defect": "two H in an oxygen vacancy", "method": "Plane-wave PAW DFT in VASP 6.6.1, with the potentials In_d, Ga_d_GW, Zn, O and H, at 450 eV, in a periodic amorphous cell of about 72 metal atoms, made self-consistent at the one k-point (¼, ¼, ¼). Each run begins with a rough one in PBEsol, which in a charged cell gives a BRMIX warning, as it starts from neutral atoms. Every run is a single point at a structure that r²SCAN relaxed in our DFT code, in a cell that a learned potential had quenched. A defect's structure is a minimum from a search about one site. It needn't be the lowest there, nor its charge the stable one. The cell has one defect for about 100 O, and a uniform background cancels any charge. Its O are matched to the perfect film's by the least movement, which also names any vacant site, and a distance from the defect is from the nearest of that site and its H. r²SCAN and LAK are meta-GGAs, and HSE06 is a screened hybrid. A quadrupole coupling, as NMR sees it, is C_Q = eQV_zz/h, where V_zz is the largest principal value in size of the electric field gradient at the nucleus, with the atoms at rest and no spin. η is that tensor's asymmetry, from 0 to 1, and near 1 the sign of C_Q means little. Q is 2.85783 for ²H, −25.58 for ¹⁷O, 772 for ¹¹⁵In, 107 for ⁷¹Ga and 122 for ⁶⁷Zn, in mb (Pyykkö, Mol. Phys. 116, 1328, 2018), the last good to 8%. The cores are frozen, so their polarisation is left out. The atoms described are any H, any hydroxyl's O, the nearest metal to any H on metal and, where electrons are trapped, the nearby metal or pair of metals whose spheres gain most s electrons in r²SCAN. Beside an H, those must also match the metals that hold the electrons in our DFT code. If that leaves no O or no metal, the most changed one is added, which is that within 4 Å whose 1s level the defect moves most, up or down. In, Ga and Zn count as bonded to O within 2.65, 2.35 and 2.5 Å, and to H within 2.45, 2.2 and 2.25, and H to O within 1.3.", "film's_making": "The film is modelled by 8 cubic, periodic and stoichiometric cells of 168 atoms, with no surface and no hydrogen of their own. A learned potential cooled each from a melt, at 270 K/ps from 1,900 to 700 K, at no pressure. r²SCAN relaxed the cells to zero pressure, though a cube keeps a shear stress of about 1 GPa, and aged them: it put a vacancy (neutral, and +2) or a proton at each O, or a hydride beside each metal atom, relaxed, undid that and relaxed again, and kept any form that was over 0.04 eV lower with no O–O or metal–metal bond. A wider search can still find lower ones. A sputtered or ALD film isn't made so, and its structure may differ.", "known_errors": "Against PySCF's r²SCAN with all electrons in 11 small molecules, the gradients at In, Ga and Zn were on average 10 to 12% too small with the usual potentials, and 2 to 4% with semicore ones, which free the next s and p shells. With either they were about 4% too small at O, and 3% too large at H. In four cells of amorphous InGaZnO₄, semicore potentials raised In's by 10%, Ga's by 9% and Zn's by 4%. No value here is corrected for that. In five defects' cells with the usual potentials, a cutoff of 600 eV or four k-points moved an element's in r²SCAN by under 1% on average. No larger cell was tried, and no second code has repeated a film.", "lab_check": "Against seven measured couplings of Zn, Ga and O in crystalline oxides and hydroxides, r²SCAN's median miss was 20%, which misses our bar of 15%, LAK's 20% and HSE06's 18%. r²SCAN's were 20 to 26% too small at three Ga, 43% at the one Zn, and up to 17% too large at three O. With semicore potentials, which we tried afterwards, its median miss was 18%. We found none at In or H, or in a film.", "series": "Quadrupole couplings: pairs of H in oxygen vacancies in amorphous InGaZnO₄ (cooled at 270 K/ps)", "cell": {"name": "cell 8, site 125", "atoms_with_no_defect": "In24 Ga24 Zn24 O96", "side_Å": 12.96, "film's_density_g/cm³": 5.75}, "charge": "+2", "hydrogen_is": "one H on metal and a hydroxyl", "metals_about_the_vacant_site_in_the_perfect_film": "Zn3", "atoms_within_4_Å_of_the_defect_or_described_below,_by_their_numbers_in_this_cell,_xyz_in_Å": "the vacant site: 0.53 -0.04 -0.47; H 167: 0.00 0.00 0.00; H 168: 2.07 -1.19 1.96; O 101: 2.45 -1.49 1.11; Zn 68: -0.42 1.49 -0.45; Zn 52: -1.22 -1.22 0.09; O 96: 1.45 -0.19 3.75; O 114: 0.95 -3.12 2.78; Zn 70: 2.66 0.06 -1.84; In 18: 1.58 -3.40 0.73; In 20: 4.54 -1.44 0.94; O 142: -1.44 -1.51 -2.01; O 157: 3.75 -2.27 4.27; O 123: -2.14 1.43 -1.67; O 84: 0.44 2.60 -2.05; O 100: 1.85 -1.27 -3.02; O 141: -0.50 -3.08 0.30; Zn 71: -0.06 -1.28 -3.35; Zn 63: 2.22 -3.46 4.20; In 19: -0.16 -1.46 4.23; O 164: -0.14 3.19 0.43; O 78: -1.42 -1.50 2.54; O 158: -0.88 1.63 2.74; Ga 32: 0.82 1.50 3.44; O 134: -3.11 -1.15 0.55; In 9: 2.90 -0.68 5.31; O 160: 4.12 -0.18 -0.73; O 94: -2.82 2.05 1.04; O 107: 4.61 -3.60 0.78; O 147: 2.10 2.45 2.57; O 109: 5.15 0.89 1.60; Ga 38: -2.63 -0.21 -2.70; O 85: -0.89 0.49 -3.99; O 151: 1.33 -2.26 5.60; O 75: 5.90 -1.66 2.62; Ga 37: -1.07 2.26 -3.24; Ga 33: -1.45 3.24 1.81; O 72: 3.03 1.24 -3.32", "about_this_form": ["The perfect film here is a lower form of the cell, to which the search for this defect led."], "nuclei": [{"nucleus": "²H of atom 167", "is": "an H on metal", "neighbours_(and_how_many_O_each_metal_has)": "Zn at 1.62 Å (3 O), Zn at 1.72 Å (4 O); nearest O at 2.89 and 3.06 Å", "C_Q_MHz": {"r²SCAN": 0.063, "LAK": 0.065, "HSE06": 0.065}, "η": {"r²SCAN": 0.47, "LAK": 0.46, "HSE06": 0.48}}, {"nucleus": "²H of atom 168", "is": "a hydroxyl's H", "neighbours_(and_how_many_O_each_metal_has)": "nearest O at 0.977 and 2.14 Å; its O has In at 2.10 Å (6 O), In at 2.13 Å (5 O)", "C_Q_MHz": {"r²SCAN": 0.262, "LAK": 0.262, "HSE06": 0.263}, "η": {"r²SCAN": 0.06, "LAK": 0.07, "HSE06": 0.06}}, {"nucleus": "¹⁷O of atom 101", "is": "a hydroxyl's O", "neighbours_(and_how_many_O_each_metal_has)": "In at 2.10 Å (6 O), In at 2.13 Å (5 O); H at 0.977 Å", "from_the_defect_Å": 0.98, "in_the_perfect_film": "Zn at 1.91 Å (4 O), In at 2.03 Å (5 O), In at 2.06 Å (5 O)", "moved_from_there_Å": 0.34, "in_the_perfect_film_in_r²SCAN": {"C_Q_MHz": 3.91, "η": 0.8}, "C_Q_MHz": {"r²SCAN": 6.11, "LAK": -5.99, "HSE06": 6.23}, "η": {"r²SCAN": 0.91, "LAK": 0.99, "HSE06": 0.88}}, {"nucleus": "⁶⁷Zn of atom 68", "is": "the nearest metal to an H on metal", "neighbours": "O at 1.93, 2.10 and 2.13 Å; H at 1.62 Å; nearest metal Zn at 2.87 Å", "from_the_defect_Å": 1.62, "in_the_perfect_film": "O at 1.81, 1.87 and 2.09 Å; nearest metal Ga at 2.86 Å", "moved_from_there_Å": 0.47, "in_the_perfect_film_in_r²SCAN": {"C_Q_MHz": -47.5, "η": 0.64}, "C_Q_MHz": {"r²SCAN": -27.9, "LAK": -28.2, "HSE06": -29.3}, "η": {"r²SCAN": 0.93, "LAK": 0.93, "HSE06": 0.89}}], "other_atoms_within_4_Å": {"columns": "the atom (and its neighbours), its distance from the defect in Å, C_Q in MHz in the perfect film in r²SCAN, the same here in r²SCAN, LAK and HSE06, and η here in r²SCAN", "rows": ["Zn 52 (4 O and 1 H, was 4 O) 1.72 -18.5 12.3 12.6 13.0 0.82", "O 96 (In2Ga, was In2GaZn) 2.14 -3.22 3.48 3.16 3.65 0.55", "O 114 (In3Zn, was In2GaZn) 2.38 2.04 3.94 3.72 4.10 0.35", "Zn 70 (3 O, was 4 O) 2.53 22.5 45.3 45.8 45.9 0.50", "In 18 (5 O) 2.57 -159 -193 -192 -205 0.67", "In 20 (6 O, was 5 O) 2.68 293 214 209 222 0.73", "O 142 (GaZn3) 2.89 -3.70 -3.56 -3.45 -3.70 0.99", "O 157 (In2Zn) 3.05 5.53 3.95 3.68 4.12 0.62", "O 123 (Ga3Zn, was Ga3) 3.06 4.02 2.93 2.80 3.03 0.66", "O 84 (Ga2Zn2) 3.08 -3.09 -2.98 -2.87 -3.08 0.10", "O 100 (InZn3) 3.12 1.58 0.49 0.31 0.63 0.65", "O 141 (In2Zn2) 3.14 -2.04 -2.12 -1.89 -2.29 0.51", "Zn 71 (4 O) 3.19 -21.1 16.7 17.0 17.1 0.78", "Zn 63 (4 O) 3.19 -18.7 25.1 25.6 25.3 0.32", "In 19 (6 O, was 5 O) 3.20 -193 -189 -187 -199 0.76", "O 164 (Ga2Zn2) 3.22 4.05 3.68 3.44 3.85 0.72", "O 78 (In2GaZn, was In2Ga) 3.28 4.31 3.07 2.86 3.23 0.80", "O 158 (InGa2) 3.31 4.21 4.30 4.05 4.41 0.70", "Ga 32 (4 O) 3.32 14.6 15.8 15.8 16.4 0.59", "O 134 (Ga2Zn) 3.36 5.10 4.30 3.97 4.52 0.40", "In 9 (6 O) 3.49 -171 157 154 166 0.72", "O 160 (InGaZn) 3.53 4.12 4.04 3.76 4.22 0.47", "O 94 (InGa2) 3.64 4.99 4.49 4.22 4.65 0.68", "O 107 (InZn2) 3.69 4.43 4.66 4.50 4.78 0.66", "O 147 (InGaZn) 3.70 5.14 4.95 4.48 5.20 0.73", "O 109 (In2GaZn, was InGaZn) 3.74 3.32 1.87 1.81 1.94 0.15", "Ga 38 (5 O) 3.77 -19.6 -27.1 -27.5 -28.3 0.84", "O 85 (InGa2Zn) 3.84 3.48 3.50 3.28 3.73 0.37", "O 151 (In2GaZn, was In2Ga) 3.86 5.04 -1.90 -1.74 -2.04 0.26", "O 75 (InGa2) 3.91 4.47 4.64 4.40 4.79 0.49", "Ga 37 (5 O) 3.94 8.5 -9.6 -9.8 -10.0 0.57", "Ga 33 (5 O) 3.98 15.4 13.8 13.9 14.2 0.11", "O 72 (InZn3) 3.99 -1.50 -0.97 -0.94 -1.02 0.80"]}, "run_times": ["r²SCAN ground state, with core levels and field gradients, in VASP, 2 runs (168 to 169 atoms): 785 to 869 s each on 16 vCPUs (AMD EPYC, Intel Xeon).", "LAK ground state, with core levels and field gradients, in VASP (169 atoms): 1,102 s on 16 vCPUs (Intel Xeon).", "HSE06 ground state, with core levels and field gradients, in VASP (169 atoms): 3,591 s on 16 vCPUs (AMD EPYC)."]}